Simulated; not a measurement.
{"formula": "MgPd5S", "space_group": "P4/mmm", "property": "electric field gradients and quadrupole couplings", "method": {"name": "r²SCAN", "program": "dft", "known_error": "In our tests on 74 crystals, 83 quadrupole couplings of various elements lay typically 10% from the measured ones, and within 25% four times in five, though small ones can be far off."}, "notes": ["The gradients are for atoms at rest. Vzz is the tensor's principal value of largest size. A coupling is the size of eQVzz/h, for the isotope's tabulated quadrupole moment Q (Stone, IAEA, INDC(NDS)-0833, 2021). A site's number counts its element's sites in the structure's order."], "caution": "Some of these results are doubtful; see the notes after them.", "values": {"sites": {"Mg": {"Vzz_1e21_V_per_m2": -0.04, "asymmetry": 0.0, "Vzz_axis": "along c", "isotope": "25Mg", "quadrupole_coupling_size_MHz": 0.214, "highest_NQR_line_MHz": 0.064}, "Pd1": {"Vzz_1e21_V_per_m2": null}, "Pd2": {"Vzz_1e21_V_per_m2": null}, "S": {"Vzz_1e21_V_per_m2": 0.64, "asymmetry": 0.0, "isotope": "33S", "quadrupole_coupling_size_MHz": 1.07, "highest_NQR_line_MHz": 0.533}}}, "structure": {"cell": {"a": 3.941, "c": 6.867}, "sites": [["Mg", "1a", 0, 0, 0], ["Pd", "1c", 0.5, 0.5, 0], ["Pd", "4i", 0, 0.5, 0.2891], ["S", "1d", 0.5, 0.5, 0.5]], "relaxed_in": "r²SCAN", "starting_structure": "a calculated one, made by putting other elements into a structure from the Materials Project or the Crystallography Open Database and relaxing it with the learned potential PET-OMat"}, "ground_state": {"method": "r²SCAN", "program": "dft", "energy_above_hull_meV_per_atom": 30, "magnetic_order": "none"}, "notes_on_the_results": {"notes": ["In 10²¹ V/m², Vzz comes out as −2.47 (asymmetry 0.00) at Pd1 and −1.94 (asymmetry 0.16) at Pd2. That isn't given as a value, since it's what is left of large parts that cancel, on which our codes have disagreed.", "At S, a coarser mesh of k-points may change the gradient by up to a quarter, or by 0.04 × 10²¹ V/m² where it is small."]}, "run_times": {"this_property": ["r²SCAN single point with electric field gradients (7 atoms, 3,600 k-points): 11 s on 16 vCPUs (AMD EPYC).", "r²SCAN single point with electric field gradients (7 atoms, 1,728 k-points): 22 s on 4 vCPUs (AMD EPYC).", "Together these used 4.4 vCPU-minutes."]}}